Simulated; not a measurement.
{"formula": "ScNbNi4Al2", "space_group": "P4/mmm", "property": "relaxed structure and formation energy", "method": {"name": "r²SCAN", "program": "dft", "known_error": "On alloys and other crystals with few anions or none in our tests, it missed measured formation enthalpies by 0.05 eV per atom and volumes by 1.5% on average. Its competing phases and elements may have used any of our builds. Put on one zero, their energies agreed within 0.13 meV per atom in nine of ten, but about one magnetic run in fifty ended in another state."}, "notes": ["A learned potential took the relaxation's first steps, and DFT finished it. No distortion of lower symmetry was looked for, except any that an order of spins or orbitals brings, so the crystal may be unstable against one.", "The hull is built from a list of measured and predicted phases of these elements, in the same method. Most of those were relaxed by a learned potential and then loosely by DFT, which in a few left the potential's cell as it was.", "In our tests the cohesive energies of 22 transition metals missed by 0.4 eV per atom on average, and a compound carries its elements' errors in proportion.", "The states at the Fermi level are averaged over about 0.1 eV.", "A label such as Al1 counts that element's sites, in the structure's order.", "Our list of phases has no other structure of this formula, so none was compared."], "values": {"formation_energy_eV_per_atom": -0.556, "energy_above_hull_meV_per_atom": 0, "cohesive_energy_eV_per_atom": 5.09, "band_gap_eV": 0.0, "states_at_fermi_level_per_eV_per_atom": 0.68, "unenhanced_sommerfeld_coefficient_mJ_per_K2_per_mol_of_atoms": 1.59, "density_g_per_cm3": 6.6, "volume_Å3_per_atom": 13.42, "magnetic_order": "none", "dimensions_of_bonding": 3, "is_polar": false, "nearest_neighbours_Å": {"Nb–Ni": 2.54, "Ni–Al": 2.54, "Sc–Ni": 2.65}, "neighbours": {"Sc": "8 Ni at 2.65 Å and 6 Al (2 at 2.98 and 4 at 3.00 Å)", "Nb": "8 Ni at 2.54 Å and 6 Al (2 at 2.98 and 4 at 3.00 Å)", "Ni": "2 Nb at 2.54 Å, 4 Al (2 at 2.54 and 2 at 2.65 Å), 2 Sc at 2.65 Å and 5 Ni (1 at 2.79 and 4 at 3.00 Å)", "Al1": "8 Ni at 2.54 Å, 2 Sc at 2.98 Å and 4 Nb at 3.00 Å", "Al2": "8 Ni at 2.65 Å, 2 Nb at 2.98 Å and 4 Sc at 3.00 Å"}, "lowest_mixture_of_other_formulas": [{"formula": "Sc3Ni6Al2", "space_group": "Im-3m", "share_of_atoms": 0.458, "formation_energy_eV_per_atom": -0.59, "structure_is_by_analogy": true}, {"formula": "Ni2NbAl", "space_group": "P6_3/mmc", "share_of_atoms": 0.333, "formation_energy_eV_per_atom": -0.47, "structure_is_from": "Alexandria"}, {"formula": "NbNiAl", "space_group": "Imma", "share_of_atoms": 0.125, "formation_energy_eV_per_atom": -0.497, "structure_is_from": "Alexandria"}, {"formula": "NiAl", "space_group": "Pm-3m", "share_of_atoms": 0.083, "formation_energy_eV_per_atom": -0.676, "structure_is_from": "the Materials Project"}], "energy_above_that_mixture_meV_per_atom": -10}, "structure": {"cell": {"a": 4.242, "c": 5.965}, "sites": [["Sc", "1a", 0, 0, 0], ["Nb", "1d", 0.5, 0.5, 0.5], ["Ni", "4i", 0, 0.5, 0.2662], ["Al", "1b", 0, 0, 0.5], ["Al", "1c", 0.5, 0.5, 0]], "relaxed_in": "r²SCAN", "before_relaxation": {"source": "a guess, made by putting other elements into another crystal's structure, and relaxing or resizing it with learned potentials", "space_group": "P4/mmm", "cell": {"a": 4.242, "c": 5.985}, "sites": [["Sc", "1a", 0, 0, 0], ["Nb", "1d", 0.5, 0.5, 0.5], ["Ni", "4i", 0, 0.5, 0.265], ["Al", "1b", 0, 0, 0.5], ["Al", "1c", 0.5, 0.5, 0]]}}, "notes_on_the_results": {"notes": ["The formation energy is relative to hcp Sc (ferromagnetic in r²SCAN, unlike the real metal; the moments lower that metal by about 40 meV per Sc atom), bcc Nb, ferromagnetic fcc Ni and fcc Al.", "The relaxed crystal is itself among the listed phases, one built by analogy with a form of ScTiNi₄Al₂.", "No lower state came from starting with parallel or opposed spins."]}, "run_times": {"relaxation_and_ground_state": ["The learned potential PET-OMat, first guess at the structure, which DFT may not use (8 atoms): 10 s on 4 vCPUs (AMD EPYC).", "r²SCAN single point, 12 runs: from 6 s (8 atoms, 294 k-points, light settings) to 27 s (16 atoms, 144 k-points, spin-polarised, light settings) on 4 vCPUs (AMD EPYC), summing to 2.6 min.", "r²SCAN relaxation (8 atoms, 360 k-points, 5 steps): 15 s on 4 vCPUs (AMD EPYC).", "r²SCAN single point with band energies (8 atoms, 392 k-points, bands at 207 k-points): 15 s on 4 vCPUs (AMD EPYC).", "Together these used 13 vCPU-minutes."]}}